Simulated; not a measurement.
{"formula": "Sc2Nb", "space_group": "C2/m", "property": "relaxed structure and formation energy", "method": {"name": "r²SCAN", "program": "dft", "known_error": "On alloys and other crystals with few anions or none in our tests, it missed measured formation enthalpies by 0.05 eV per atom and volumes by 1.5% on average. Its competing phases and elements may have used any of our builds. Put on one zero, their energies agreed within 0.13 meV per atom in nine of ten, but about one magnetic run in fifty ended in another state."}, "notes": ["A learned potential took the relaxation's first steps, and DFT finished it. No distortion of lower symmetry was looked for, except any that an order of spins or orbitals brings, so the crystal may be unstable against one.", "The hull is built from a list of measured and predicted phases of these elements, in the same method. Most of those were relaxed by a learned potential and then loosely by DFT, which in a few left the potential's cell as it was.", "In our tests the cohesive energies of 22 transition metals missed by 0.4 eV per atom on average, and a compound carries its elements' errors in proportion.", "The states at the Fermi level are averaged over about 0.1 eV.", "A label such as Sc1 counts that element's sites, in the structure's order.", "The formation energy is relative to hcp Sc (ferromagnetic in r²SCAN, unlike the real metal; the moments lower that metal by about 40 meV per Sc atom) and bcc Nb.", "Our list of phases has no other structure of this formula, so none was compared."], "values": {"formation_energy_eV_per_atom": 0.08, "energy_above_hull_meV_per_atom": 80, "cohesive_energy_eV_per_atom": 4.75, "band_gap_eV": 0.0, "states_at_fermi_level_per_eV_per_atom": 0.85, "unenhanced_sommerfeld_coefficient_mJ_per_K2_per_mol_of_atoms": 2.0, "density_g_per_cm3": 4.62, "volume_Å3_per_atom": 21.9, "magnetic_order": "none", "dimensions_of_bonding": 3, "is_polar": false, "nearest_neighbours_Å": {"Nb–Nb": 2.65, "Sc–Nb": 2.97, "Sc–Sc": 3.09}, "neighbours": {"Sc1": "8 Sc at 3.09 to 3.36 Å and 5 Nb (2 at 3.11, 1 at 3.13 and 2 at 3.15 Å)", "Sc2": "3 Nb (1 at 2.97 and 2 at 3.08 Å) and 9 Sc at 3.09 to 3.36 Å [anticuboctahedron]", "Nb": "3 Nb (1 at 2.65 and 2 at 3.09 Å) and 8 Sc at 2.97 to 3.15 Å"}, "lowest_mixture_of_other_formulas": [{"formula": "Sc", "share_of_atoms": 0.667}, {"formula": "Nb", "share_of_atoms": 0.333}], "energy_above_that_mixture_meV_per_atom": 80}, "structure": {"cell": {"a": 11.665, "b": 3.088, "c": 8.626, "beta": 122.25}, "sites": [["Sc", "4i", 0.1153, 0, 0.3412], ["Sc", "4i", 0.3555, 0, 0.9766], ["Nb", "4i", 0.3832, 0, 0.3397]], "relaxed_in": "r²SCAN", "before_relaxation": {"source": "a calculated one from the Open Quantum Materials Database", "space_group": "C2/m", "cell": {"a": 11.482, "b": 3.072, "c": 8.564, "beta": 121.97}, "sites": [["Sc", "4i", 0.1146, 0, 0.3394], ["Sc", "4i", 0.3565, 0, 0.9771], ["Nb", "4i", 0.381, 0, 0.3381]]}}, "notes_on_the_results": {"notes": ["The relaxed crystal is itself among the listed phases, one from OQMD.", "No lower state came from starting with parallel or opposed spins. The first, coarse run had moments, which died in the relaxation."]}, "run_times": {"relaxation_and_ground_state": ["The learned potential PET-MAD, first guess at the structure, which DFT may not use (6 atoms): 10 s on 4 vCPUs (AMD EPYC).", "r²SCAN single point, 18 runs: from 7 s (6 atoms, 240 k-points, light settings) to 64 s (12 atoms, 144 k-points, spin-polarised, light settings) on 4 vCPUs, summing to 6.3 min.", "r²SCAN single point (12 atoms, 144 k-points, spin-polarised, light settings): 16 s on 16 vCPUs (Intel Xeon 6975P-C).", "r²SCAN relaxation, 2 runs (6 atoms, 300 k-points, spin-polarised, 6 steps): 44 to 56 s each on 4 vCPUs.", "r²SCAN single point with band energies (6 atoms, 400 k-points, bands at 482 k-points): 27 s on 4 vCPUs (Intel Xeon 6975P-C).", "Together these used 38 vCPU-minutes."]}}